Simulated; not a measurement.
{"formula": "SrGaTeO6", "space_group": "P-31c", "property": "band gap", "method": {"name": "HSE06, without phonons or spin–orbit coupling", "program": "The DFT code, with its own PAW data", "known_error": "We have no test on such magnets, and in our tests on 44 magnetic insulators of 3d metals HSE06 missed the measured gap by 0.7 eV on average."}, "notes": ["HSE06 with spin–orbit coupling isn't set up here for magnets.", "Spin–orbit coupling, which is left out, may change this gap.", "The remaining notes are on the crystal's structure and ground state.", "Without a U, r²SCAN can turn an insulating oxide or halide with moments into a metal.", "r²SCAN can give a metal moments that are too large, or that the real one lacks, and can choose the wrong order."], "structure": {"cell": {"a": 5.184, "c": 10.719}, "sites": [["Sr", "2b", 0, 0, 0], ["Ga", "2c", "1/3", "2/3", 0.25], ["Te", "2d", "2/3", "1/3", 0.25], ["O", "12i", 0.0084, 0.3827, 0.649]], "relaxed_in": "r²SCAN", "starting_structure": "a calculated one from the Alexandria database"}, "values": {"band_gap_eV": 0.56, "gap_type": null, "least_direct_gap_eV": null, "band_gap_with_spin_orbit_eV": null, "sizes_of_the_largest_moments_within_atomic_spheres_μB": {"O": 0.24}}, "ground_state": {"method": "r²SCAN", "program": "dft", "energy_above_hull_meV_per_atom": 122, "band_gap_eV": 0.0, "band_gap_with_spin_orbit_eV": 0.0, "magnetic_order": "ferromagnetic", "kind_of_order_is_decided_in_this_method": false}, "notes_on_the_results": {"notes": ["By itself the majority spin has a gap of 5.27 eV, and the minority spin one of 0.56.", "The band edges were sought over the whole zone, but the least direct gap wasn't.", "HSE06's state is the lowest that the DFT code found in a search among other orbitals, spin states and valences, in the ground state's cell and magnetic order.", "It lies 13 meV per atom below the state that HSE06 reaches without a search, which has no gap.", "Atoms of O whose moments are alike in size in r²SCAN, at about 0.16 μB, have from 0.05 to 0.24 μB in it.", "Its electrons have less symmetry than the structure, which wasn't relaxed in that state.", "A distortion would probably widen the gap.", "The search can miss a lower state, and doesn't try orders of the charges or orbitals that need a larger cell.", "The gap is from a k-mesh of 75 points, and changes by under 1% on one of 196.", "The structure was relaxed as a metal's, since r²SCAN leaves it no gap."]}, "run_times": {"this_property": ["HSE06 single point (18 atoms, 75 k-points, spin-polarised): 70 s on 16 vCPUs (Intel Xeon).", "HSE06 search for a lower state of the electrons (18 atoms, 75 k-points, spin-polarised): 16 min on 16 vCPUs (Intel Xeon).", "HSE06 single point with a search for the band edges (18 atoms, 75 k-points, spin-polarised): 81 s on 16 vCPUs (Intel Xeon).", "HSE06 single point with a search for the band edges, on a denser k-mesh (18 atoms, 196 k-points, spin-polarised): 4.8 min on 16 vCPUs (Intel Xeon).", "Together these used 6.1 vCPU-hours."]}}